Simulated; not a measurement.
{"formula": "Tl3YCl6", "space_group": "C2", "property": "band gap", "method": {"name": "HSE06, without phonons or spin–orbit coupling, but for the values that name the coupling", "program": "dft", "known_error": "In our tests on ten halides of Tl or Pb, HSE06 without spin–orbit coupling missed the measured gap by 0.3 eV on average, either way."}, "notes": ["The change that spin–orbit coupling makes to the gap is from HSE06 made self-consistent with it.", "In our tests on five halides of Tl or Pb, HSE06's gap with the coupling was 0.4 to 1.0 eV narrower than the measured one."], "structure": {"cell": {"a": 8.075, "b": 12.682, "c": 7.19, "beta": 109.36}, "sites": [["Tl", "2a", 0, 0, 0], ["Tl", "2a", 0, 0.3069, 0], ["Tl", "2b", 0, 0.8402, 0.5], ["Y", "2a", 0, 0.6482, 0], ["Cl", "4c", 0.1829, 0.6514, 0.7558], ["Cl", "4c", 0.2087, 0.7981, 0.21], ["Cl", "4c", 0.2107, 0.5015, 0.2124]], "relaxed_in": "r²SCAN+rVV10", "starting_structure": "a calculated one, made by putting other elements into a structure from the Materials Project or the Crystallography Open Database and relaxing it with the learned potential PET-OMat"}, "values": {"band_gap_eV": 4.63, "gap_type": "direct", "valence_top_at": "Γ", "conduction_bottom_at": "Γ", "least_direct_gap_eV": 4.63, "band_gap_with_spin_orbit_eV": 4.35, "least_direct_gap_with_spin_orbit_eV": 4.35}, "ground_state": {"method": "r²SCAN+rVV10", "program": "dft", "energy_above_hull_meV_per_atom": 76, "band_gap_eV": 4.05, "band_gap_with_spin_orbit_eV": 3.76, "magnetic_order": "none"}, "notes_on_the_results": {"notes": ["The remaining notes are on the crystal's structure and ground state.", "Another structure of this formula, one built by analogy with a form of K₃YCl₆, in space group P2_1/c, lies 61 meV per atom below the crystal."]}, "run_times": {"this_property": ["HSE06 single point with band energies, 2 runs (10 atoms): 16 s (18 k-points, bands at 1 k-point) and 20 s (3×3×3 k-mesh, bands at 9 k-points) on 16 vCPUs.", "HSE06+SOC single point with band energies (10 atoms, 18 k-points, bands at 1 k-point): 71 s on 16 vCPUs (AMD EPYC).", "Together these used 29 vCPU-minutes."]}}